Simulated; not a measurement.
{"formula": "Fe2AlGe", "space_group": "Fm-3m", "property": "orbital make-up of the electronic states", "method": {"name": "r²SCAN, with Löwdin's projections of the states", "program": "our DFT code", "known_error": "In our tests on 61 crystals, our DFT code and VASP agreed within 0.05 eV on a centre and 1 point on a share nine times in ten, but another choice of orbitals often changes a share by 10 to 60% of itself, and typically moves a centre by 0.1 eV, or by 0.3 for an early metal's d and 0.7 for a metal's p."}, "notes": ["Our DFT code projects the states on free atoms' orbitals, made orthogonal by Löwdin's method, and our own script averages over energy, so counts and shares are approximate.", "A shell's centre is the mean energy of the middle 80% of its filled states, over all its element's atoms, and its marks are the means around their 10% and 90% points. Its count includes its share of the bonds, so a formally empty shell has one too.", "Energies are from the Fermi level, and states are counted down to −12 eV, or −17 for Al 3p, Ge 4s and Ge 4p. A shell may have gaps between its marks, so its centre is a mean and needn't be a level. Weight in a distant band can pull a mark far out, and the centre too.", "Densities of states are of both spins, and are converged to about 5%, except beside narrow peaks and in dips. Those at the Fermi level are averaged over about 0.1 eV, so beside a steep edge they take in its tail.", "The rest of the states lies in shells that aren't named, such as most elements' outer s, or in no orbital, as between the atoms. Most metals' empty p shells aren't projected on, so their neighbours' counts and shares take in part of that weight.", "The remaining notes are on the crystal's structure and ground state.", "r²SCAN puts the magnetic metals Cr, Fe and Co too low in energy beside many of their compounds, so one that has been made can seem unstable, most of all where that element is among its competing phases.", "r²SCAN can give a metal moments that are too large, or that the real one lacks, and can choose the wrong order."], "values": {"filled_shells": {"Fe 3d": {"electrons_per_atom": 7.1, "centre_eV": -1.56, "lower_mark_eV": -4.1, "upper_mark_eV": -0.3}, "Al 3p": {"electrons_per_atom": 2.2, "centre_eV": -4.6, "lower_mark_eV": -10.7, "upper_mark_eV": -1.0}, "Ge 4s": {"electrons_per_atom": 1.2, "centre_eV": -10.04, "lower_mark_eV": -11.8, "upper_mark_eV": -6.0}, "Ge 4p": {"electrons_per_atom": 2.9, "centre_eV": -4.79, "lower_mark_eV": -7.6, "upper_mark_eV": -1.9}}, "states_at_the_fermi_level_per_eV_per_atom": 0.56, "mean_states_per_eV_per_atom_in_ranges_from_the_fermi_level": {"−1.5 to 0 eV": 1.36, "−0.3 to 0 eV": 1.39, "0 to 0.3 eV": 0.36, "0 to 1.5 eV": 0.35}, "shares_at_the_fermi_level_percent": {"Fe 3d": 82, "Al 3p": 5, "Ge 4p": 5, "the rest": 8}, "states_at_the_fermi_level_per_eV_per_atom_of_its_element": {"Fe 3d": 0.92, "Al 3p": 0.12, "Ge 4s": 0.004, "Ge 4p": 0.11}}, "structure": {"cell": {"a": 5.722}, "sites": [["Fe", "8c", 0.25, 0.25, 0.25], ["Al", "4a", 0, 0, 0], ["Ge", "4b", 0.5, 0.5, 0.5]], "relaxed_in": "r²SCAN", "starting_structure": "a calculated one from the Materials Project"}, "ground_state": {"method": "r²SCAN", "program": "our DFT code", "energy_above_hull_meV_per_atom": 198, "magnetic_order": "antiferromagnetic"}, "notes_on_the_results": {"notes": ["Within 1.5 eV of the Fermi level the density of states, per eV and atom and averaged over about 0.1 eV, is highest (2.11) at −0.65 eV. It stays above half of that from −0.78 to −0.08 eV. Within 1.5 eV of the Fermi level it is lowest (0.11) at +0.95 eV."]}, "run_times": {"this_property": ["Our DFT code, r²SCAN single point with density of states (4 atoms, 11×11×11 k-mesh, 20×20×20 k-mesh for the density of states, spin-polarised): 49 s on 4 vCPUs (AMD EPYC)."]}}